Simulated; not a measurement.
{"material": "amorphous SiO₂/largely crystalline HfO₂ with an oxide layer of 75% Ga and 25% C", "family": "dipole layers between amorphous silica and largely crystalline hafnia", "design": {"dopant": "C", "codopant": "Ga", "share": 75}, "added_cations_1e14_per_cm2": {"C": 1.81, "Ga": 5.44}, "method": "Learned potentials made this structure. NEP89 quenched the two films, and PET-MAD relaxed them, and then, with every mass set to 25 u, melted the middle of the stack at 5000 K, held it at 3200 K for 4.5 ps, cooled it to 1400 K in 9 ps and then to 100 K, and relaxed it. r²SCAN at 500 eV (PAW, Γ point, dipole correction) then relaxed it for up to 12 steps, towards 0.12 eV/Å. Atoms tagged 0 stayed where the potentials put them, and those tagged 2 moved as one body. The undoped stacks' and crystalline oxides' values were calculated beforehand in the DFT code, with the same PAW files. A threshold shift is the vacuum step of a blank, which is the same stack with a layer of HfO₂, less this stack's. In trials with C alone, no chain of bonds joined the silica to the hafnia in 12 of 16 cells. The shift of such a cell is that of two separate faces with the oxide between them, and not of a bonded gate stack. About half of the carbon was free CO₂.", "check_against_measurements": "This method missed its check: for six elements, differences between mean shifts were 0.32 V off, where 0.25 was allowed and predicting no change gives 0.44. That supports a large change's direction, and not its size. The other quantities are unchecked. No measured shift was compared for C. No measured shift was compared for Ga.", "limits": "There is no silicon channel, gate metal or fixed charge, and the layer was put at the interface by hand. The potentials have no explicit long-range electrostatics. PET-MAD's energies favour large dipoles more than r²SCAN's do, so it probably exaggerates differences between layers. The slab's free faces can set its gap. The melt's height is fixed by an assumed volume for each oxide, which the added thickness mostly repeats.", "note": "This is one small glass. Its step scatters from glass to glass by 0.6 to 1.2 V, depending on the layer, so only the mean of many is a prediction. A state's shares are as the DFT code divides it among the atoms, and another division would give other shares.", "zero_of_the_shifts": "The blank only adds HfO₂ to HfO₂, which should shift nothing, yet its vacuum step lies 0.26 ± 0.05 V from that of the stack with no layer, for an unknown cause. So the zero of these shifts is unsure by about that much, and those from the blank were mostly more negative than the measured ones.", "threshold_shift_of_all_cells_V": {"mean": 0.051, "standard_error": 0.082, "cells": 126, "mean_from_the_stack_with_no_layer": 0.314}, "r2SCAN": {"vacuum_step_hafnia_less_silica_eV": -0.102, "slab_gap_eV": 3.281, "highest_filled_state_shares": {"Si": 0.0, "O": 0.94, "Hf": 0.04, "C": 0.0, "Ga": 0.02}, "lowest_empty_state_shares": {"Si": 0.06, "O": 0.54, "Hf": 0.02, "C": 0.01, "Ga": 0.37}, "threshold_shift_V": -1.164, "largest_force_left_eV_per_angstrom": 0.117, "dopants": {"C": {"effective_coordination_number": 2.0, "oxygen_bond_angstrom": 1.161, "share_of_its_oxygens_on_Si": 0.0, "share_of_its_oxygens_on_Hf": 0.0}, "Ga": {"effective_coordination_number": 4.11, "oxygen_bond_angstrom": 1.868, "share_of_its_oxygens_on_Si": 0.42, "share_of_its_oxygens_on_Hf": 0.47}}, "Si_O_Si_bridges": 43, "oxygens_on_one_Si": 10, "O_O_bonds": 0}, "structure_from_the_learned_potentials": {"cell_angstrom": [10.5, 10.5, 29.0], "elements": "Si O Si O O O O O O Si O O Si O O O Si O O O Si O O O Si O O O O O Si O Si Si Si Si Si Si O O O O O Si Si O O O Si O O Si O Si Si O O Si O Si O O O O Si O O O O O Si O O O O Hf O O O O Hf O O Hf O Hf Hf O O O O O Hf O Hf O Hf O Hf Hf Hf O Hf O Hf O Hf O Hf O O Hf O O Hf O Hf O O O O O O Hf Hf Hf Hf O O O O Hf O O O O O O O O O Hf O O O C Ga O O O Ga O O Ga O Ga O C O Ga O O Ga O O", "tags": "110101100111101110000000111110101111000111001001001010011001101110010001122221121222121211112112111212122211222112112211121112211222222211112212111111111111111111111", "positions_angstrom": [[6.946, 4.481, 13.592], [9.669, 1.178, 10.545], [9.562, 9.841, 6.537], [0.285, 9.189, 12.039], [8.583, 8.67, 5.928], [8.835, 1.884, 12.963], [1.27, 1.214, 11.929], [3.155, 3.699, 8.092], [9.185, 4.072, 5.832], [3.726, 6.015, 11.419], [1.253, 0.046, 9.526], [1.838, 6.211, 17.898], [7.756, 7.562, 9.726], [2.905, 9.26, 7.824], [3.493, 9.587, 10.319], [5.882, 3.808, 9.795], [2.251, 9.286, 9.338], [1.441, 1.63, 7.527], [7.373, 2.01, 6.011], [2.531, 6.176, 7.542], [7.741, 3.559, 6.463], [5.068, 5.57, 7.821], [2.299, 7.861, 5.601], [6.284, 1.317, 8.283], [1.206, 10.24, 12.843], [1.285, 2.714, 9.805], [9.296, 7.834, 10.254], [5.3, 5.831, 11.338], [7.77, 10.326, 11.963], [8.574, 0.166, 7.553], [6.702, 9.142, 12.208], [7.752, 3.458, 8.118], [3.771, 9.135, 11.841], [6.799, 2.617, 9.168], [6.517, 5.014, 10.713], [8.374, 1.229, 11.506], [7.122, 0.737, 7.026], [2.515, 6.272, 5.924], [0.587, 4.054, 7.547], [0.589, 0.454, 14.146], [2.727, 9.76, 12.924], [3.235, 5.619, 9.921], [2.121, 0.061, 5.623], [1.067, 1.28, 5.958], [6.766, 9.141, 15.204], [4.037, 5.784, 5.447], [10.129, 0.573, 5.624], [1.39, 8.02, 9.917], [3.575, 5.255, 8.376], [0.416, 9.106, 7.048], [7.359, 4.548, 12.001], [7.108, 8.424, 6.627], [0.484, 6.574, 12.045], [5.492, 5.781, 6.261], [1.964, 9.177, 6.498], [6.817, 8.224, 10.879], [5.196, 9.737, 12.227], [1.657, 3.068, 8.264], [7.347, 8.009, 8.187], [0.747, 1.295, 10.353], [7.426, 5.974, 9.782], [6.373, 9.893, 6.468], [3.54, 7.547, 11.908], [3.011, 5.146, 12.607], [0.222, 7.834, 11.076], [0.985, 2.749, 5.249], [1.237, 5.369, 5.376], [7.364, 2.015, 10.557], [6.233, 7.219, 5.995], [6.572, 4.59, 5.935], [0.334, 4.105, 5.946], [6.863, 8.482, 13.677], [2.444, 8.92, 17.846], [2.392, 8.192, 21.93], [0.629, 3.259, 23.745], [4.141, 7.079, 22.217], [5.886, 5.672, 21.731], [2.024, 3.618, 18.306], [4.178, 4.313, 19.416], [7.645, 0.452, 23.682], [5.927, 0.434, 19.616], [4.137, 3.263, 23.744], [0.635, 0.45, 23.688], [4.135, 1.828, 22.219], [9.538, 1.529, 18.127], [0.641, 7.076, 22.224], [9.533, 5.562, 19.69], [7.633, 3.262, 23.741], [3.64, 3.976, 16.363], [0.83, 9.551, 19.783], [0.672, 6.904, 20.11], [7.648, 1.667, 20.014], [9.383, 4.412, 23.318], [4.498, 9.618, 19.117], [3.946, 2.742, 18.103], [2.379, 0.415, 21.734], [2.614, 0.046, 19.443], [0.636, 4.372, 20.16], [7.713, 2.689, 18.082], [2.383, 4.411, 23.319], [0.735, 8.021, 18.408], [5.885, 2.943, 21.924], [9.536, 0.161, 19.522], [4.133, 5.703, 23.685], [0.631, 1.825, 22.216], [4.147, 8.511, 23.745], [3.94, 5.328, 14.914], [0.69, 1.547, 20.069], [5.886, 4.413, 23.313], [7.64, 8.512, 23.743], [5.891, 8.195, 21.922], [5.742, 5.751, 19.556], [7.508, 9.641, 19.314], [9.384, 5.672, 21.738], [2.385, 5.304, 19.663], [5.905, 7.287, 18.205], [9.394, 9.664, 23.314], [9.394, 8.193, 21.93], [7.382, 0.115, 15.068], [9.52, 6.716, 18.037], [5.29, 9.279, 15.916], [0.646, 8.508, 23.751], [9.174, 3.902, 18.735], [4.35, 8.311, 17.339], [7.921, 7.998, 18.124], [7.636, 1.828, 22.212], [5.894, 9.661, 23.314], [9.624, 9.209, 18.037], [1.872, 5.629, 14.907], [5.888, 0.419, 21.731], [7.632, 5.704, 23.69], [7.641, 7.078, 22.218], [4.138, 0.452, 23.687], [2.382, 2.94, 21.933], [9.389, 0.418, 21.727], [2.377, 5.667, 21.735], [9.581, 6.181, 7.957], [6.642, 4.334, 18.478], [3.986, 6.745, 20.096], [7.691, 6.655, 20.023], [0.635, 5.7, 23.695], [2.392, 9.661, 23.319], [7.634, 8.23, 16.207], [9.383, 2.946, 21.925], [5.669, 5.375, 14.005], [3.843, 2.372, 12.68], [9.42, 4.071, 15.357], [0.221, 3.818, 13.668], [4.053, 6.802, 16.106], [3.452, 2.565, 13.76], [0.166, 2.066, 13.388], [4.192, 2.174, 11.598], [4.129, 1.562, 20.071], [0.332, 2.908, 18.815], [8.236, 2.729, 16.027], [1.206, 5.361, 13.194], [6.438, 2.945, 13.849], [9.838, 5.556, 8.902], [0.216, 3.889, 16.53], [7.55, 1.778, 14.593], [8.25, 4.997, 14.41], [5.827, 1.7, 17.985], [1.773, 4.782, 16.679], [2.757, 1.19, 17.888], [10.087, 4.971, 9.868]]}, "structure_after_r2SCAN": {"cell_angstrom": [10.5, 10.5, 29.0], "elements": "Si O Si O O O O O O Si O O Si O O O Si O O O Si O O O Si O O O O O Si O Si Si Si Si Si Si O O O O O Si Si O O O Si O O Si O Si Si O O Si O Si O O O O Si O O O O O Si O O O O Hf O O O O Hf O O Hf O Hf Hf O O O O O Hf O Hf O Hf O Hf Hf Hf O Hf O Hf O Hf O Hf O O Hf O O Hf O Hf O O O O O O Hf Hf Hf Hf O O O O Hf O O O O O O O O O Hf O O O C Ga O O O Ga O O Ga O Ga O C O Ga O O Ga O O", "tags": "110101100111101110000000111110101111000111001001001010011001101110010001122221121222121211112112111212122211222112112211121112211222222211112212111111111111111111111", "positions_angstrom": [[7.158, 4.675, 13.471], [9.758, 1.088, 10.383], [9.562, 9.841, 6.537], [0.316, 9.174, 12.006], [8.583, 8.67, 5.928], [8.977, 1.939, 12.786], [1.286, 1.217, 11.932], [3.155, 3.699, 8.092], [9.185, 4.072, 5.832], [3.825, 5.99, 11.362], [1.505, 0.088, 9.593], [2.313, 6.46, 17.581], [7.802, 7.542, 9.692], [2.905, 9.26, 7.824], [3.657, 9.36, 10.282], [5.882, 3.796, 9.771], [2.35, 9.244, 9.357], [1.441, 1.63, 7.527], [7.373, 2.01, 6.011], [2.531, 6.176, 7.542], [7.741, 3.559, 6.463], [5.068, 5.57, 7.821], [2.299, 7.861, 5.601], [6.284, 1.317, 8.283], [1.241, 10.214, 12.819], [1.31, 2.744, 9.811], [9.335, 7.82, 10.23], [5.388, 5.89, 11.158], [7.81, 10.355, 11.769], [8.574, 0.166, 7.553], [6.793, 9.157, 12.115], [7.752, 3.458, 8.118], [3.856, 9.049, 11.853], [6.807, 2.615, 9.152], [6.602, 5.022, 10.611], [8.492, 1.23, 11.376], [7.122, 0.737, 7.026], [2.515, 6.272, 5.924], [0.587, 4.054, 7.547], [0.64, 0.407, 14.135], [2.768, 9.749, 12.835], [3.228, 5.659, 9.896], [2.121, 0.061, 5.623], [1.067, 1.28, 5.958], [7.087, 9.279, 15.004], [4.037, 5.784, 5.447], [10.129, 0.573, 5.624], [1.406, 8.025, 9.879], [3.575, 5.255, 8.376], [0.416, 9.106, 7.048], [7.508, 4.605, 11.863], [7.108, 8.424, 6.627], [0.58, 6.553, 11.994], [5.492, 5.781, 6.261], [1.964, 9.177, 6.498], [6.848, 8.198, 10.815], [5.264, 9.681, 12.242], [1.657, 3.068, 8.264], [7.347, 8.009, 8.187], [0.835, 1.296, 10.347], [7.517, 5.948, 9.65], [6.373, 9.893, 6.468], [3.611, 7.461, 12.029], [3.166, 5.019, 12.489], [0.261, 7.816, 11.053], [0.985, 2.749, 5.249], [1.237, 5.369, 5.376], [7.485, 2.086, 10.496], [6.233, 7.219, 5.995], [6.572, 4.59, 5.935], [0.334, 4.105, 5.946], [7.088, 8.498, 13.542], [2.82, 9.189, 17.526], [2.845, 8.383, 21.555], [1.082, 3.449, 23.37], [4.594, 7.269, 21.841], [6.34, 5.862, 21.356], [2.46, 3.799, 17.935], [4.588, 4.478, 19.145], [8.098, 0.642, 23.307], [6.334, 0.565, 19.266], [4.59, 3.453, 23.368], [1.088, 0.64, 23.312], [4.588, 2.018, 21.843], [9.978, 1.764, 17.774], [1.094, 7.266, 21.848], [9.969, 5.763, 19.336], [8.086, 3.452, 23.366], [4.077, 4.218, 16.048], [1.225, 9.762, 19.458], [1.122, 7.102, 19.756], [8.061, 1.804, 19.644], [9.836, 4.602, 22.943], [4.874, 9.77, 18.869], [4.443, 2.948, 17.764], [2.832, 0.606, 21.358], [3.003, 0.296, 19.083], [1.065, 4.568, 19.736], [8.076, 2.853, 17.789], [2.836, 4.601, 22.943], [1.145, 8.252, 18.078], [6.338, 3.134, 21.548], [9.954, 0.369, 19.164], [4.586, 5.893, 23.309], [1.084, 2.016, 21.841], [4.6, 8.701, 23.37], [4.206, 5.585, 14.661], [1.152, 1.75, 19.682], [6.339, 4.603, 22.937], [8.094, 8.702, 23.368], [6.344, 8.386, 21.546], [6.169, 5.893, 19.18], [7.924, 9.79, 19.007], [9.837, 5.862, 21.362], [2.83, 5.498, 19.317], [6.344, 7.41, 17.831], [9.847, 9.854, 22.939], [9.847, 8.384, 21.554], [7.619, 0.254, 14.681], [9.956, 6.918, 17.684], [5.676, 9.453, 15.803], [1.099, 8.699, 23.375], [9.371, 4.035, 18.711], [4.697, 8.443, 17.156], [8.342, 8.169, 17.824], [8.089, 2.018, 21.837], [6.347, 9.851, 22.938], [10.026, 9.422, 17.703], [2.083, 5.783, 14.726], [6.341, 0.609, 21.356], [8.085, 5.894, 23.315], [8.094, 7.269, 21.842], [4.59, 0.642, 23.311], [2.835, 3.13, 21.558], [9.842, 0.609, 21.351], [2.83, 5.858, 21.36], [9.709, 6.319, 7.796], [6.876, 4.452, 17.953], [4.44, 6.95, 19.664], [8.113, 6.803, 19.64], [1.088, 5.891, 23.32], [2.845, 9.851, 22.943], [8.092, 8.445, 15.92], [9.836, 3.136, 21.55], [5.935, 5.665, 13.756], [3.912, 2.159, 12.709], [9.7, 4.257, 15.193], [0.434, 3.8, 13.676], [4.305, 7.104, 15.76], [3.426, 2.299, 13.756], [0.246, 2.042, 13.422], [4.366, 2.01, 11.653], [4.579, 1.767, 19.701], [0.695, 3.136, 18.462], [8.643, 2.808, 15.731], [1.381, 5.351, 13.096], [6.568, 3.186, 13.828], [10.01, 5.738, 8.759], [0.383, 4.31, 16.523], [7.707, 1.956, 14.403], [8.495, 5.161, 14.238], [6.265, 1.796, 17.614], [2.081, 4.979, 16.458], [3.253, 1.412, 17.514], [10.299, 5.192, 9.738]]}, "run_times": ["melt and quench of 2 cells with the learned potential PET-MAD, 64 runs (165 atoms): 2,053 to 5,381 s each on 4 vCPUs (AMD EPYC, Intel Xeon).", "r²SCAN relaxation, 126 runs (165 atoms): 139 to 1,157 s each on 16 vCPUs (AMD EPYC, Intel Xeon).", "HSE06 single point, 4 runs (165 atoms): 400 to 751 s each on 16 vCPUs (AMD EPYC, Intel Xeon)."]}